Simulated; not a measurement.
{"material": "Nb5Sb4", "space_group": "I4/m (87)", "method": "Plane-wave PAW DFT in our DFT code, on a perfect, fully ordered crystal, which may really be disordered, or stable only at another pressure or temperature. The main method, r²SCAN, relaxed it at 0 K within its space group, and searched its primitive cell for a lower electronic or magnetic state. Its Fermi surface is in r²SCAN, PBEsol, LAK (the meta-GGA of Lebeda, Aschebrock and Kümmel), HSE06 and r²SCAN with spin–orbit coupling, all from that structure and any moments, with no further search. Spin–orbit coupling is left out unless it's named. The interpolated bands were cut into sheets at a row of energies, for a thermal mean at 295 K, and Chambers's formula was summed over the electrons' semiclassical orbits on them, without magnetic breakdown. Except in any section on phonons, the scattering isn't calculated. Every state is assumed to have either the same mean free path λ or the same relaxation time, whose size then cancels from the weak-field Hall coefficient. In LAK and r²SCAN with spin–orbit coupling the sheets are the program's coarser ones, since the run with the usual ones failed. The Hall tensors for assumed scattering in LAK and r²SCAN with spin–orbit coupling, at 295 K, and any bands' parts of them, come instead from further runs, in which our own code summed the weak-field limit of Chambers's formula over the sheets' triangles, with no orbits. Those sheets were cut at the usual accuracy, though in LAK and r²SCAN with spin–orbit coupling without the program's optional refinement.", "definitions": "The Hall tensor R is that of E = (R B) × J, and is negative for electrons. Its mean is a third of its trace. The Hall density is 1/|eR|, from that mean, and counts the carriers only for a single round pocket. ρλ is the resistivity times an equal path, and its mean is that of the mean conductivity. The Hall mobility is the size of the mean R over the mean resistivity, so in an anisotropic metal it mixes directions. It's left out where the anisotropy is extreme, or puts it above the mobility for every choice of axes. The ballistic conductance is per area of the named plane. x lies along a, y in the plane of a and b, and z at right angles to both.", "tests": "Our tests, as shares of a Hall tensor's largest component (or of 0.5e-10 m³/C, if that is more), for assumed scattering: in the main method, finer meshes and sheets moved about 4,000 metals' tensors at 0 K by a median 0.3%, about one in 100 by over 10%, and the worst by 56%. Our own sum over the triangles stands in for the orbits where the usual sheets failed, where ρλ differs over tenfold between directions, or where the tensors at 0 and 295 K lie very far apart. In PBEsol, VASP with BoltzTraP2 repeated 131 cells of up to 8 atoms within a median 2.5% for equal paths and 5% for equal times, though a tenth were over about 20% off, and the worst 73%. The finer settings moved the mean transverse magnetoresistance at 100 T nm by a median 0.3% of itself and up to 20%, where it's over 0.001%. HSE06's k-mesh is twice as coarse as the others', and neither it nor the phonons' meshes were tested.", "lab_check": "Our Hall coefficients missed their lab check, which was fixed beforehand for equal paths. In 15 nonmagnetic compounds at room temperature, two of them silicides and none an aluminide, the main method's differed from the measured ones by a median 59%, with one sign wrong, and 5 of 14 elements' signs were wrong too. For equal times the compounds' differed by 57%, with no sign wrong. With the phonons' own scattering they differed by 39%, with no sign wrong, in the 14 that gave a value. Most of the measurements are of films or were read off figures, and three doubtful ones were left out. Other studies of three of our worst misses, which we looked for only afterwards, differ from those used by up to tenfold and lie nearer to ours, so these figures may overstate our errors up to twofold.", "series": ["Crystals in I4/m with 1+4 Nb and 4 X in the primitive cell: Hall coefficients"], "with_the_phonons'_scattering": "Its phonons weren't calculated, so its stability is unchecked too.", "Hall_coefficient_at_295_K_for_assumed_scattering_1e-10_m3_C": {"r²SCAN": {"equal_mean_free_paths": {"field along a": -2.03, "field along c": -12.5, "mean": -5.51}, "equal_relaxation_times": {"field along a": -1.88, "field along c": -13.3, "mean": -5.68}}, "PBEsol": {"equal_mean_free_paths": {"field along a": -1.4, "field along c": -11.2, "mean": -4.67}, "equal_relaxation_times": {"field along a": -2.17, "field along c": -11.7, "mean": -5.36}}, "LAK": {"equal_mean_free_paths": {"field along a": -1.3, "field along c": -14.1, "mean": -5.55}, "equal_relaxation_times": {"field along a": -1.11, "field along c": -15.2, "mean": -5.82}}, "HSE06": {"equal_mean_free_paths": {"field along a": -1.52, "field along c": -15.8, "mean": -6.3}, "equal_relaxation_times": {"field along a": -1.38, "field along c": -16.3, "mean": -6.36}}, "r²SCAN with spin–orbit coupling": {"equal_mean_free_paths": {"field along a": -2.56, "field along c": -12.3, "mean": -5.82}, "equal_relaxation_times": {"field along a": -4.06, "field along c": -14.1, "mean": -7.39}}}, "its_mean_for_equal_paths": {"sign": "All 5 methods with a value have it negative, though they share that assumption.", "range_across_methods_1e-10_m3_C": 1.63, "as_percent_of_their_mean_size": 29.0}, "from_that_mean": {"r²SCAN": {"sign": "as of electrons", "Hall_density_1e22_per_cm3": 1.13, "Hall_density_per_atom": 0.243, "Hall_mobility_for_each_nm_of_path_cm2_V_s": 2.22}, "PBEsol": {"sign": "as of electrons", "Hall_density_1e22_per_cm3": 1.34, "Hall_density_per_atom": 0.287, "Hall_mobility_for_each_nm_of_path_cm2_V_s": 1.93}, "LAK": {"sign": "as of electrons", "Hall_density_1e22_per_cm3": 1.12, "Hall_density_per_atom": 0.241, "Hall_mobility_for_each_nm_of_path_cm2_V_s": 2.18}, "HSE06": {"sign": "as of electrons", "Hall_density_1e22_per_cm3": 0.991, "Hall_density_per_atom": 0.213, "Hall_mobility_for_each_nm_of_path_cm2_V_s": 2.45}, "r²SCAN with spin–orbit coupling": {"sign": "as of electrons", "Hall_density_1e22_per_cm3": 1.07, "Hall_density_per_atom": 0.23, "Hall_mobility_for_each_nm_of_path_cm2_V_s": 2.21}}, "by_band_in_r²SCAN_for_equal_paths": {"about": "The bands near the Fermi level, upwards in energy, but for those with next to no part. Two that a screw axis sticks together on a face of the zone count as one.", "bands": [{"percent_of_the_conductivity": 4.5, "part_of_the_mean_Hall_coefficient_1e-10_m3_C": 1.9}, {"percent_of_the_conductivity": 19.1, "part_of_the_mean_Hall_coefficient_1e-10_m3_C": 2.43}, {"percent_of_the_conductivity": 67.5, "part_of_the_mean_Hall_coefficient_1e-10_m3_C": -5.65}, {"percent_of_the_conductivity": 8.8, "part_of_the_mean_Hall_coefficient_1e-10_m3_C": -4.19}]}, "magnetoresistance": {"about": "The rise of the resistivity in a field, in % and to no finer than 0.001, for equal paths. It depends only on the field times the path. A mean is over fields and currents along x, y and z. These values have no lab check.", "transverse_mean": {"r²SCAN": {"100 T nm": 3.6, "1000 T nm": 93.0}, "PBEsol": {"100 T nm": 3.3, "1000 T nm": 92.0}, "LAK": {"100 T nm": 3.7, "1000 T nm": 91.0}, "HSE06": {"100 T nm": 3.7, "1000 T nm": 93.0}, "r²SCAN with spin–orbit coupling": {"100 T nm": 3.2, "1000 T nm": 91.0}}, "longitudinal_mean": {"r²SCAN": {"100 T nm": 3.0, "1000 T nm": 59.0}, "PBEsol": {"100 T nm": 2.7, "1000 T nm": 58.0}, "LAK": {"100 T nm": 3.0, "1000 T nm": 56.0}, "HSE06": {"100 T nm": 3.0, "1000 T nm": 58.0}, "r²SCAN with spin–orbit coupling": {"100 T nm": 2.6, "1000 T nm": 58.0}}, "in_r²SCAN_at_100_T_nm": {"field along x": {"current along x": 4.1, "current along y": 5.3, "current along z": 1.9}, "field along y": {"current along x": 5.3, "current along y": 4.1, "current along z": 1.9}, "field along z": {"current along x": 3.5, "current along y": 3.5, "current along z": 0.74}}}, "Fermi_surface": {"r²SCAN": {"rho_lambda_1e-16_ohm_m2": {"along a": 28.0, "along c": 20.3, "mean": 24.8}, "mean_speed_1e5_m_s": 3.8, "ballistic_conductance_1e15_S_m2": {"(001)": 0.339, "(100)": 0.288, "(110)": 0.262, "(101)": 0.334, "(111)": 0.33}}, "PBEsol": {"rho_lambda_1e-16_ohm_m2": {"along a": 27.3, "along c": 19.8, "mean": 24.2}, "mean_speed_1e5_m_s": 3.6, "ballistic_conductance_1e15_S_m2": {"(001)": 0.348, "(100)": 0.297, "(110)": 0.269, "(101)": 0.343, "(111)": 0.339}}, "LAK": {"rho_lambda_1e-16_ohm_m2": {"along a": 28.8, "along c": 20.7, "mean": 25.5}, "mean_speed_1e5_m_s": 3.81, "ballistic_conductance_1e15_S_m2": {"(001)": 0.331, "(100)": 0.278, "(110)": 0.257, "(101)": 0.326, "(111)": 0.322}}, "HSE06": {"rho_lambda_1e-16_ohm_m2": {"along a": 29.2, "along c": 20.7, "mean": 25.7}, "mean_speed_1e5_m_s": 4.34, "ballistic_conductance_1e15_S_m2": {"(001)": 0.331, "(100)": 0.275, "(110)": 0.253, "(101)": 0.326, "(111)": 0.321}}, "r²SCAN with spin–orbit coupling": {"rho_lambda_1e-16_ohm_m2": {"along a": 30.4, "along c": 20.8, "mean": 26.4}, "mean_speed_1e5_m_s": 3.58, "ballistic_conductance_1e15_S_m2": {"(001)": 0.327, "(100)": 0.267, "(110)": 0.245, "(101)": 0.321, "(111)": 0.316}}}, "at_0_K": {"Hall_coefficient_1e-10_m3_C": {"r²SCAN": {"equal_mean_free_paths": {"field along a": -3.9, "field along c": -12.7, "mean": -6.85}, "equal_relaxation_times": {"field along a": -2.28, "field along c": -13.5, "mean": -6.0}}}, "largest_change_of_a_component_with_finer_meshes_and_sheets_in_r²SCAN": {"equal_mean_free_paths": {"1e-10_m3_C": 0.039, "percent_of_the_largest_component": 0.3}, "equal_relaxation_times": {"1e-10_m3_C": 0.053, "percent_of_the_largest_component": 0.4}}}, "copper_calculated_likewise": {"Hall_coefficient_at_295_K_1e-10_m3_C": {"with_the_phonons'_scattering": {"r²SCAN": -0.399, "PBEsol": -0.389, "RPBE": -0.477}, "equal_mean_free_paths": {"r²SCAN": -0.357, "PBEsol": -0.358, "LAK": -0.35, "HSE06": -0.375}, "equal_relaxation_times": {"r²SCAN": -0.452, "PBEsol": -0.453, "LAK": -0.444, "HSE06": -0.472}}, "transverse_magnetoresistance_at_100_T_nm_percent": {"r²SCAN": 0.027, "PBEsol": 0.027, "LAK": 0.027, "HSE06": 0.028}}, "structure_in_r²SCAN": {"conventional_cell": {"lengths_A": [10.3821, 10.3821, 3.5856], "angles_deg": [90.0, 90.0, 90.0]}, "primitive_vectors_A": [[-5.1911, 5.1911, 1.7928], [5.1911, -5.1911, 1.7928], [5.1911, 5.1911, -1.7928]], "fractional_sites": [["Nb", 0.0, 0.0, 0.0], ["Nb", 0.3736, 0.3115, 0.6851], ["Nb", 0.6264, 0.6885, 0.3149], ["Nb", 0.3115, 0.6264, 0.9379], ["Nb", 0.6885, 0.3736, 0.0621], ["Sb", 0.2913, 0.0544, 0.3457], ["Sb", 0.7087, 0.9456, 0.6543], ["Sb", 0.0544, 0.7087, 0.7631], ["Sb", 0.9456, 0.2913, 0.2369]]}, "run_times": ["r²SCAN relaxation of the crystal, with a search for lower electronic states, in our DFT code (9 atoms): 596 s on 32 vCPUs (AMD EPYC).", "r²SCAN Fermi sheets at 295 K, with their orbits in a magnetic field, in our DFT code (9 atoms): 536 s on 16 vCPUs (Intel Xeon).", "r²SCAN Fermi sheets at 0 K, with their orbits in a magnetic field, in our DFT code, 2 runs (9 atoms): 136 to 212 s each on 16 vCPUs (Intel Xeon).", "PBEsol Fermi sheets at 295 K, with their orbits in a magnetic field, in our DFT code (9 atoms): 371 s on 16 vCPUs (Intel Xeon).", "LAK Fermi sheets at 295 K, with their orbits in a magnetic field, in our DFT code, in which at least one calculation stopped for want of memory: 320 s on 16 vCPUs (Intel Xeon).", "LAK Fermi sheets at 295 K, with their orbits in a magnetic field, in our DFT code (9 atoms): 130 s on 16 vCPUs (Intel Xeon).", "HSE06 Fermi sheets at 295 K, with their orbits in a magnetic field, in our DFT code (9 atoms): 1,074 s on 16 vCPUs (Intel Xeon).", "r²SCAN with spin–orbit coupling Fermi sheets at 295 K, with their orbits in a magnetic field, in our DFT code, in which at least one calculation stopped for want of memory: 280 s on 16 vCPUs (AMD EPYC).", "r²SCAN with spin–orbit coupling Fermi sheets at 295 K, with their orbits in a magnetic field, in our DFT code (9 atoms): 121 s on 16 vCPUs (AMD EPYC).", "LAK Fermi sheets at 295 K, for the sum over their triangles, in our DFT code (9 atoms): 70 s on 16 vCPUs (AMD EPYC).", "r²SCAN with spin–orbit coupling Fermi sheets at 295 K, for the sum over their triangles, in our DFT code (9 atoms): 528 s on 16 vCPUs (Intel Xeon)."]}